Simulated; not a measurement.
{"material": "amorphous SiO₂/largely crystalline HfO₂ with an oxide layer of 75% Sc and 25% P", "family": "dipole layers between amorphous silica and largely crystalline hafnia", "design": {"dopant": "P", "codopant": "Sc", "share": 75}, "added_cations_1e14_per_cm2": {"P": 1.81, "Sc": 5.44}, "method": "Learned potentials made this structure. NEP89 quenched the two films, and PET-MAD relaxed them, and then, with every mass set to 25 u, melted the middle of the stack at 5000 K, held it at 3200 K for 4.5 ps, cooled it to 1400 K in 9 ps and then to 100 K, and relaxed it. r²SCAN at 500 eV (PAW, Γ point, dipole correction) then relaxed it for up to 12 steps, towards 0.12 eV/Å. Atoms tagged 0 stayed where the potentials put them, and those tagged 2 moved as one body. The undoped stacks' and crystalline oxides' values were calculated beforehand in the DFT code, with the same PAW files. A threshold shift is the vacuum step of a blank, which is the same stack with a layer of HfO₂, less this stack's. In trials with P alone, no chain of bonds joined the silica to the hafnia in 3 of 16 cells. The shift of such a cell is that of two separate faces with the oxide between them, and not of a bonded gate stack.", "check_against_measurements": "This method missed its check: for six elements, differences between mean shifts were 0.32 V off, where 0.25 was allowed and predicting no change gives 0.44. That supports a large change's direction, and not its size. The other quantities are unchecked. No measured shift was compared for P. Measured with Sc alone, in other stacks: −0.05 V for a whole film of its oxide, with fixed charge taken out (Adachi et al., ECS Transactions 11(4), 157, 2007).", "limits": "There is no silicon channel, gate metal or fixed charge, and the layer was put at the interface by hand. The potentials have no explicit long-range electrostatics. PET-MAD's energies favour large dipoles more than r²SCAN's do, so it probably exaggerates differences between layers. The slab's free faces can set its gap. The melt's height is fixed by an assumed volume for each oxide, which the added thickness mostly repeats.", "note": "This is one small glass. Its step scatters from glass to glass by 0.6 to 1.2 V, depending on the layer, so only the mean of many is a prediction. A state's shares are as the DFT code divides it among the atoms, and another division would give other shares.", "zero_of_the_shifts": "The blank only adds HfO₂ to HfO₂, which should shift nothing, yet its vacuum step lies 0.26 ± 0.05 V from that of the stack with no layer, for an unknown cause. So the zero of these shifts is unsure by about that much, and those from the blank were mostly more negative than the measured ones. This layer's mean shift is negative from the blank and positive from the stack with no layer, so the calculation doesn't show which way it moves a threshold.", "threshold_shift_of_all_cells_V": {"mean": -0.219, "standard_error": 0.077, "cells": 128, "mean_from_the_stack_with_no_layer": 0.046}, "r2SCAN": {"vacuum_step_hafnia_less_silica_eV": -2.25, "slab_gap_eV": 3.782, "highest_filled_state_shares": {"O": 0.94, "Si": 0.02, "Hf": 0.01, "Sc": 0.03, "P": 0.0}, "lowest_empty_state_shares": {"O": 0.41, "Si": 0.0, "Hf": 0.59, "Sc": 0.0, "P": 0.0}, "threshold_shift_V": 1.021, "largest_force_left_eV_per_angstrom": 0.073, "dopants": {"P": {"effective_coordination_number": 3.91, "oxygen_bond_angstrom": 1.537, "share_of_its_oxygens_on_Si": 0.12, "share_of_its_oxygens_on_Hf": 0.25}, "Sc": {"effective_coordination_number": 4.72, "oxygen_bond_angstrom": 2.06, "share_of_its_oxygens_on_Si": 0.16, "share_of_its_oxygens_on_Hf": 0.68}}, "Si_O_Si_bridges": 44, "oxygens_on_one_Si": 8, "O_O_bonds": 0}, "structure_from_the_learned_potentials": {"cell_angstrom": [10.5, 10.5, 29.0], "elements": "O Si O O Si Si O O O O O Si O Si O Si O O Si O O O O Si Si O Si O Si O Si O O O Si Si O O Si O O O Si O Si O Si Si Si O O O Si Si O O O Si O O O O O O O Si O O O O O O O O O Hf Hf O O O O O O O O Hf O O O O O O O Hf O O O O O O Hf Hf O O O O Hf O Hf Hf O O O Hf Hf O O O O Hf O O O Hf O Hf O O O Hf Hf Hf O Hf O Hf O Hf Hf Hf Hf O O Hf Sc Sc O O O O Sc O O O O O O Sc O Sc O O Sc P P O", "tags": "1000001100100110001011011011110010101011100100010011000011100010000010102122111222221221122212122111122111111221111212211121222222222211112211111111111111111111111111", "positions_angstrom": [[8.402, 9.374, 9.596], [5.124, 1.172, 6.189], [5.323, 3.706, 8.527], [8.865, 1.651, 5.892], [7.66, 2.62, 6.411], [10.136, 1.412, 6.862], [7.552, 1.04, 12.369], [3.631, 0.575, 10.34], [8.237, 4.099, 6.159], [4.528, 6.225, 8.533], [0.577, 8.43, 12.355], [8.641, 9.618, 8.019], [7.549, 8.554, 5.168], [3.397, 1.111, 11.869], [9.2, 1.922, 10.439], [0.167, 6.698, 8.553], [8.772, 8.165, 7.317], [3.753, 8.69, 8.994], [2.843, 10.009, 9.395], [9.89, 0.076, 7.741], [9.256, 2.531, 13.264], [4.904, 1.071, 12.503], [0.75, 8.021, 7.757], [10.4, 5.457, 11.077], [1.018, 9.866, 11.816], [2.434, 0.303, 8.053], [7.239, 8.718, 10.557], [7.981, 8.193, 11.9], [2.203, 3.634, 10.834], [3.301, 4.298, 9.883], [5.025, 7.752, 8.578], [9.002, 6.321, 5.349], [6.167, 1.882, 10.271], [10.246, 2.674, 7.891], [9.129, 1.511, 12.031], [6.013, 2.256, 8.724], [10.206, 0.298, 12.108], [3.163, 4.462, 7.13], [10.166, 2.884, 9.544], [1.355, 4.845, 11.488], [6.157, 9.842, 10.973], [3.552, 1.296, 5.809], [1.809, 5.321, 6.828], [2.298, 0.123, 12.555], [9.44, 5.14, 6.377], [1.423, 5.681, 8.381], [2.34, 0.419, 6.443], [4.565, 3.65, 15.501], [8.935, 7.883, 5.709], [7.305, 10.165, 7.295], [1.5, 9.665, 10.256], [1.208, 2.653, 10.002], [4.047, 4.688, 8.522], [1.264, 8.144, 6.208], [5.156, 1.198, 7.827], [0.493, 4.634, 6.107], [6.287, 7.756, 9.636], [6.18, 0.843, 11.514], [9.719, 4.35, 10.085], [9.471, 5.82, 7.855], [0.996, 1.225, 6.038], [10.416, 8.448, 5.304], [9.643, 5.868, 12.426], [2.024, 6.709, 5.961], [6.22, 2.295, 5.699], [6.49, 9.203, 6.246], [7.465, 2.416, 8.015], [5.609, 8.139, 7.102], [10.418, 6.823, 10.132], [2.268, 9.375, 5.921], [4.536, 4.1, 17.132], [5.518, 10.246, 5.512], [4.408, 5.035, 23.782], [4.731, 6.909, 18.267], [6.892, 10.284, 22.015], [8.367, 3.284, 23.402], [3.605, 7.355, 19.88], [5.578, 8.39, 20.169], [6.332, 7.897, 15.655], [1.642, 3.281, 22.016], [4.41, 8.533, 23.779], [6.889, 3.285, 22.019], [9.614, 3.293, 21.814], [4.41, 1.534, 23.779], [10.228, 8.681, 14.871], [5.777, 5.035, 22.309], [4.367, 10.286, 21.822], [7.026, 3.409, 18.566], [5.412, 1.562, 17.703], [1.642, 6.781, 22.018], [1.968, 1.529, 23.829], [9.662, 1.536, 23.768], [6.887, 10.192, 18.726], [0.529, 5.032, 22.301], [10.177, 6.03, 17.531], [7.222, 8.536, 23.83], [1.967, 5.029, 23.831], [3.09, 1.162, 18.769], [0.273, 8.751, 20.159], [8.105, 0.692, 15.961], [3.271, 1.024, 16.78], [0.532, 8.53, 22.299], [4.364, 6.786, 21.824], [5.789, 5.084, 20.146], [8.34, 7.964, 19.631], [3.059, 9.204, 19.529], [7.504, 1.475, 17.749], [2.67, 6.668, 16.412], [10.277, 6.793, 19.41], [0.532, 1.53, 22.298], [7.223, 1.533, 23.829], [1.447, 6.28, 14.385], [3.604, 4.899, 14.817], [1.279, 10.191, 18.852], [8.369, 3.429, 20.134], [1.968, 8.532, 23.83], [0.65, 8.598, 17.589], [6.891, 6.784, 22.02], [1.645, 10.282, 22.013], [9.45, 7.678, 13.148], [3.186, 4.074, 19.502], [8.425, 5.467, 19.53], [9.66, 5.037, 23.775], [1.215, 3.232, 19.398], [9.662, 8.533, 23.77], [8.368, 6.782, 23.403], [4.362, 3.29, 21.824], [9.615, 6.785, 21.814], [7.22, 5.034, 23.832], [3.113, 3.28, 23.408], [8.368, 10.283, 23.4], [5.779, 1.534, 22.308], [9.618, 10.285, 21.814], [3.114, 10.28, 23.405], [9.607, 0.127, 18.327], [4.996, 3.27, 19.117], [5.992, 3.41, 14.846], [6.759, 6.73, 19.295], [3.114, 6.78, 23.408], [5.78, 8.535, 22.307], [8.651, 9.964, 19.892], [5.412, 1.602, 20.233], [9.708, 3.245, 18.724], [4.89, 10.416, 19.233], [0.463, 7.281, 16.141], [7.777, 2.38, 14.644], [8.514, 6.698, 15.05], [8.315, 3.134, 16.346], [0.45, 4.969, 20.244], [0.774, 1.377, 20.125], [2.805, 5.106, 17.785], [1.59, 3.636, 17.534], [3.834, 7.393, 14.466], [3.631, 2.335, 15.378], [1.983, 6.606, 19.094], [4.233, 9.77, 17.08], [8.129, 1.48, 20.003], [9.805, 9.999, 16.331], [7.319, 6.313, 17.28], [8.703, 4.631, 17.471], [2.919, 2.661, 11.915], [1.392, 0.416, 16.871], [4.505, 7.944, 16.399], [2.877, 6.283, 14.856], [7.679, 7.388, 16.148], [8.489, 8.465, 16.838]]}, "structure_after_r2SCAN": {"cell_angstrom": [10.5, 10.5, 29.0], "elements": "O Si O O Si Si O O O O O Si O Si O Si O O Si O O O O Si Si O Si O Si O Si O O O Si Si O O Si O O O Si O Si O Si Si Si O O O Si Si O O O Si O O O O O O O Si O O O O O O O O O Hf Hf O O O O O O O O Hf O O O O O O O Hf O O O O O O Hf Hf O O O O Hf O Hf Hf O O O Hf Hf O O O O Hf O O O Hf O Hf O O O Hf Hf Hf O Hf O Hf O Hf Hf Hf Hf O O Hf Sc Sc O O O O Sc O O O O O O Sc O Sc O O Sc P P O", "tags": "1000001100100110001011011011110010101011100100010011000011100010000010102122111222221221122212122111122111111221111212211121222222222211112211111111111111111111111111", "positions_angstrom": [[8.404, 9.382, 9.593], [5.124, 1.172, 6.189], [5.323, 3.706, 8.527], [8.865, 1.651, 5.892], [7.66, 2.62, 6.411], [10.136, 1.412, 6.862], [7.574, 1.06, 12.331], [3.649, 0.572, 10.328], [8.237, 4.099, 6.159], [4.528, 6.225, 8.533], [0.68, 8.35, 12.228], [8.641, 9.618, 8.019], [7.549, 8.554, 5.168], [3.404, 1.098, 11.852], [9.22, 1.802, 10.325], [0.167, 6.698, 8.553], [8.772, 8.165, 7.317], [3.753, 8.69, 8.994], [2.862, 10.011, 9.376], [9.89, 0.076, 7.741], [9.377, 2.548, 13.05], [4.91, 1.038, 12.494], [0.75, 8.021, 7.757], [10.386, 5.392, 11.041], [1.043, 9.824, 11.755], [2.434, 0.303, 8.053], [7.23, 8.716, 10.516], [7.971, 8.163, 11.833], [2.209, 3.606, 10.819], [3.3, 4.285, 9.878], [5.025, 7.752, 8.578], [9.002, 6.321, 5.349], [6.163, 1.896, 10.276], [10.246, 2.674, 7.891], [9.17, 1.445, 11.913], [6.013, 2.256, 8.724], [10.176, 0.18, 12.061], [3.163, 4.462, 7.13], [10.182, 2.838, 9.521], [1.346, 4.811, 11.46], [6.167, 9.846, 10.953], [3.552, 1.296, 5.809], [1.809, 5.321, 6.828], [2.29, 0.109, 12.524], [9.44, 5.14, 6.377], [1.423, 5.681, 8.381], [2.34, 0.419, 6.443], [4.614, 3.738, 15.118], [8.935, 7.883, 5.709], [7.305, 10.165, 7.295], [1.502, 9.685, 10.199], [1.216, 2.612, 10.005], [4.047, 4.688, 8.522], [1.264, 8.144, 6.208], [5.156, 1.198, 7.827], [0.493, 4.634, 6.107], [6.283, 7.747, 9.623], [6.181, 0.839, 11.496], [9.697, 4.281, 10.071], [9.471, 5.82, 7.855], [0.996, 1.225, 6.038], [10.416, 8.448, 5.304], [9.608, 5.8, 12.372], [2.024, 6.709, 5.961], [6.22, 2.295, 5.699], [6.49, 9.203, 6.246], [7.465, 2.416, 8.015], [5.609, 8.139, 7.102], [10.391, 6.78, 10.129], [2.268, 9.375, 5.921], [4.616, 4.2, 16.741], [5.518, 10.246, 5.512], [4.46, 5.16, 23.38], [4.802, 7.06, 17.842], [6.944, 10.408, 21.612], [8.419, 3.409, 22.999], [3.661, 7.438, 19.456], [5.63, 8.507, 19.781], [6.368, 7.958, 15.246], [1.694, 3.406, 21.613], [4.462, 8.658, 23.376], [6.941, 3.41, 21.616], [9.666, 3.417, 21.412], [4.462, 1.659, 23.377], [10.282, 8.743, 14.625], [5.829, 5.16, 21.907], [4.419, 10.411, 21.42], [7.07, 3.537, 18.198], [5.421, 1.68, 17.324], [1.694, 6.906, 21.616], [2.02, 1.654, 23.427], [9.714, 1.661, 23.365], [6.911, 10.309, 18.356], [0.581, 5.156, 21.898], [10.236, 6.094, 17.145], [7.274, 8.66, 23.428], [2.019, 5.153, 23.428], [3.1, 1.231, 18.388], [0.347, 8.864, 19.802], [8.12, 0.775, 15.608], [3.269, 1.121, 16.404], [0.584, 8.655, 21.896], [4.416, 6.911, 21.421], [5.81, 5.226, 19.75], [8.401, 8.091, 19.226], [3.103, 9.283, 19.15], [7.509, 1.598, 17.365], [2.756, 6.8, 16.025], [10.345, 6.931, 18.992], [0.584, 1.655, 21.895], [7.275, 1.658, 23.426], [1.475, 6.322, 14.066], [3.654, 4.999, 14.468], [1.325, 10.285, 18.508], [8.449, 3.556, 19.73], [2.02, 8.657, 23.427], [0.634, 8.632, 17.315], [6.943, 6.908, 21.617], [1.697, 10.406, 21.61], [9.495, 7.653, 12.965], [3.232, 4.192, 19.087], [8.467, 5.585, 19.134], [9.713, 5.161, 23.372], [1.268, 3.349, 18.989], [9.714, 8.657, 23.368], [8.42, 6.907, 23.0], [4.414, 3.414, 21.422], [9.667, 6.91, 21.411], [7.272, 5.158, 23.43], [3.165, 3.405, 23.006], [8.42, 10.407, 22.997], [5.831, 1.658, 21.905], [9.67, 10.409, 21.411], [3.166, 10.405, 23.003], [9.657, 0.227, 17.976], [5.056, 3.394, 18.735], [6.027, 3.5, 14.44], [6.814, 6.862, 18.922], [3.166, 6.905, 23.006], [5.832, 8.659, 21.905], [8.661, 10.093, 19.511], [5.443, 1.716, 19.834], [9.769, 3.375, 18.317], [4.918, 10.52, 18.837], [0.574, 7.36, 15.832], [7.802, 2.442, 14.297], [8.569, 6.761, 14.78], [8.307, 3.204, 16.011], [0.508, 5.092, 19.84], [0.822, 1.506, 19.74], [2.872, 5.177, 17.346], [1.676, 3.683, 17.116], [3.85, 7.483, 14.025], [3.672, 2.43, 15.01], [2.06, 6.689, 18.652], [4.263, 9.881, 16.696], [8.158, 1.613, 19.593], [9.82, 10.091, 16.001], [7.344, 6.422, 16.932], [8.728, 4.746, 17.063], [2.936, 2.648, 11.906], [1.411, 0.437, 16.509], [4.543, 8.067, 15.979], [2.921, 6.376, 14.466], [7.7, 7.496, 15.813], [8.441, 8.609, 16.502]]}, "run_times": ["melt and quench of 2 cells with the learned potential PET-MAD, 64 runs (166 atoms): 2,189 to 5,757 s each on 4 vCPUs (AMD EPYC, Intel Xeon).", "r²SCAN relaxation, 128 runs (166 atoms): 149 to 872 s each on 16 vCPUs (AMD EPYC, Intel Xeon).", "HSE06 single point, 4 runs (166 atoms): 520 to 951 s each on 16 vCPUs (AMD EPYC, Intel Xeon)."]}